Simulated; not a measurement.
{"formula": "La2Ir3Ge", "space_group": "R-3m", "property": "relaxed structure and formation energy", "method": {"name": "r²SCAN", "program": "our DFT code", "known_error": "On alloys and other crystals with few anions or none in our tests, it missed measured formation enthalpies by 0.05 eV per atom and volumes by 1.5% on average. Its competing phases and elements may have used any of our builds. Put on one zero, their energies agreed within 0.13 meV per atom in nine of ten, but about one magnetic run in fifty ended in another state."}, "notes": ["A learned potential took the relaxation's first steps, and DFT finished it. No distortion of lower symmetry was looked for, except any that an order of spins or orbitals brings, so the crystal may be unstable against one.", "The values with spin–orbit coupling rest on a further run, with no atom moved. All the others leave it out. In our tests on six compounds, our DFT code and VASP differed by 0.01 eV per atom on average in the coupling's effect on the formation energy.", "The hull is built from a list of measured and predicted phases of these elements, in the same method. Most of those were relaxed by a learned potential and then loosely by DFT, which in a few left the potential's cell as it was.", "In our tests the cohesive energies of 22 transition metals missed by 0.4 eV per atom on average, and a compound carries its elements' errors in proportion.", "The states at the Fermi level are averaged over about 0.1 eV.", "The formation energy is relative to double hcp La, fcc Ir and diamond Ge.", "Our list of phases has no other structure of this formula, so none was compared."], "values": {"formation_energy_eV_per_atom": -0.796, "energy_above_hull_meV_per_atom": 67, "cohesive_energy_eV_per_atom": 6.31, "band_gap_eV": 0.0, "states_at_fermi_level_per_eV_per_atom": 0.58, "unenhanced_sommerfeld_coefficient_mJ_per_K2_per_mol_of_atoms": 1.37, "density_g_per_cm3": 13.41, "volume_Å3_per_atom": 19.13, "magnetic_order": "none", "formation_energy_with_spin_orbit_eV_per_atom": -0.779, "band_gap_with_spin_orbit_eV": 0.0, "states_at_fermi_level_with_spin_orbit_per_eV_per_atom": 0.64, "dimensions_of_bonding": 3, "is_polar": false, "nearest_neighbours_Å": {"Ir–Ge": 2.62, "La–Ir": 3.03}, "neighbours": {"La": "9 Ir (3 at 3.03 and 6 at 3.24 Å), 4 La (1 at 3.09 and 3 at 3.43 Å) and 3 Ge at 3.32 Å", "Ir": "2 Ge at 2.62 Å, 4 Ir at 2.85 Å and 6 La (2 at 3.03 and 4 at 3.24 Å)", "Ge": "6 Ir at 2.62 Å and 6 La at 3.32 Å [icosahedron]"}, "lowest_mixture_of_other_formulas": [{"formula": "La4Ir4Ge3", "space_group": "C2/c", "share_of_atoms": 0.458, "formation_energy_eV_per_atom": -0.927, "structure_is_by_analogy": true}, {"formula": "LaIr2", "space_group": "Fd-3m", "share_of_atoms": 0.375, "formation_energy_eV_per_atom": -0.781, "structure_is_from": "the Materials Project"}, {"formula": "LaIr2Ge", "space_group": "I4_1/amd", "share_of_atoms": 0.167, "formation_energy_eV_per_atom": -0.871, "structure_is_by_analogy": true}], "energy_above_that_mixture_meV_per_atom": 67}, "structure": {"cell": {"a": 5.693, "c": 12.267}, "sites": [["La", "6c", 0, 0, 0.3739], ["Ir", "9d", 0.5, 0, 0.5], ["Ge", "3a", 0, 0, 0]], "relaxed_in": "r²SCAN", "before_relaxation": {"source": "a calculated one from the Alexandria database", "space_group": "R-3m", "cell": {"a": 5.702, "c": 12.409}, "sites": [["La", "6c", 0, 0, 0.3752], ["Ir", "9d", 0.5, 0, 0.5], ["Ge", "3a", 0, 0, 0]]}}, "notes_on_the_results": {"notes": ["The relaxed crystal is itself among the listed phases, one from Alexandria.", "No lower state came from starting with parallel or opposed spins."]}, "run_times": {"relaxation_and_ground_state": ["The learned potential PET-MAD, first guess at the structure, which DFT may not use (6 atoms): 12 s on 4 vCPUs (Intel Xeon).", "Our DFT code, r²SCAN single point, 10 runs: from 8 s (6 atoms, 400 k-points, light settings) to 29 s (6 atoms, 7×7×7 k-mesh, spin-polarised, light settings) on 4 vCPUs, summing to 2.2 min.", "Our DFT code, r²SCAN single point, 3 runs (12 atoms, spin-polarised, light settings): from 12 s (200 k-points) to 23 s (162 k-points) on 16 vCPUs (AMD EPYC), summing to 50 s.", "Our DFT code, r²SCAN relaxation (6 atoms, 7×7×7 k-mesh, 6 steps): 15 s on 4 vCPUs (AMD EPYC).", "Our DFT code, r²SCAN single point with band energies (6 atoms, 500 k-points, bands at 247 k-points): 24 s on 4 vCPUs (AMD EPYC).", "Our DFT code, r²SCAN single point with density of states (6 atoms, 175 k-points, 1,400-point k-mesh for the density of states): 24 s on 4 vCPUs (Intel Xeon).", "Our DFT code, r²SCAN+SOC single point with density of states (6 atoms, 175 k-points, 1,400-point k-mesh for the density of states): 18 s on 16 vCPUs (AMD EPYC).", "Together these used 32 vCPU-minutes."]}}